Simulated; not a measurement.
{"formula": "NaYbSe2", "space_group": "R-3m", "property": "optical response and colour of a metal", "method": {"name": "r²SCAN", "program": "dft", "known_error": "In our tests on 21 metals, its reflectance near 633 nm missed the measured one by 4 percentage points in the median, but by 19 to 28 in copper, TiN and AuAl₂, and in an earlier test by 38 in VN."}, "notes": ["The spectrum is that of independent particles, without local fields or spin–orbit coupling. The free electrons' damping isn't calculated, but taken as 0.1 eV. The transitions between bands are smeared by 0.1 eV, and their lifetimes, which would smooth peaks and dips, are left out.", "A reflectance is a flat surface's at normal incidence, and the colour is that of its mirror reflection in daylight. They and ε are means over polarisations. The film is free-standing and has that mean ε, and the sunlight is AM1.5G. The sphere is far smaller than the wavelength, and a value for a range is a mean over photon energy. The dip is the lowest clear local minimum from 390 to 750 nm, and its place is only rough.", "These are the figures of the magnetic order that is given, and can change much with that order. The plasma energy and colour can be far off if the moments are false. Correlation, which makes the electrons of a narrow f band heavier, is left out, so the real plasma energies are probably lower. r²SCAN misplaces the f levels of Yb, so the transitions from or to them are unreliable.", "The lowest plasmon is taken as the first energy at which ε₁ rises through zero with an ε₂ under 2, or under 5 if that zero is sharp. The strongest peak of energy loss can lie far higher. Over 8 eV ε₁ often grazes zero, so the plasmon can be many eV wide, and another zero could have counted. Its energy hasn't been tested against measurement.", "The remaining notes are on the crystal's structure and ground state.", "r²SCAN binds trivalent Yb too weakly, by about 0.6 eV for each Yb atom beyond its usual error, and divalent YbCl₂ by 0.4, in our tests against measurement. It also puts Yb's filled 4f levels too high, which narrows the gap of a compound of divalent Yb or closes it.", "r²SCAN can give a metal moments that are too large, or that the real one lacks, and can choose the wrong order."], "caution": "Some of these results are doubtful; see the notes after them.", "values": {"unscreened_plasma_energy_of_free_electrons_eV": 1.42, "polarisation_of_plasmon_and_onset": "across c", "lowest_plasmon_eV": 14.83, "interband_onset_eV": null, "reflectance_percent": {"450 nm": 17, "550 nm": 12, "633 nm": 9, "650 nm": 9}, "permittivity_at_633_nm": {"ε1": 3.3, "ε2": 0.88}, "dip_in_reflectance": {"wavelength_nm": 650, "reflectance_percent": 9}, "interband_ε2": {"0.5 eV": 5.8, "0.75 eV": 6.5, "1 eV": 4.4, "1.25 eV": 1.9, "1.5 eV": 3.2, "2 eV": 0.73, "3 eV": 0.79, "5 eV": 4.0}, "colour_CIELAB": {"L*": 41, "a*": -2, "b*": -11, "C*": 11}, "sunlight_absorbed_by_an_opaque_piece_percent": 81, "daylight_through_a_10_nm_film_percent": 92, "width_of_hyperbolic_range_eV": null, "absorption_of_a_small_sphere_in_water_um2_per_um3": {"400 to 700 nm": 2.6, "700 to 1350 nm": 10}, "mean_interband_ε2_from_800_to_2500_nm": 4.9}, "structure": {"cell": {"a": 4.118, "c": 20.473}, "sites": [["Na", "3a", 0, 0, 0], ["Yb", "3b", 0, 0, 0.5], ["Se", "6c", 0, 0, 0.2427]], "relaxed_in": "r²SCAN", "starting_structure": "a measured one from the Crystallography Open Database"}, "measured": ["The measured optical gap is about 1.9 eV, at an unstated temperature, by optical absorption, taken here to be of the form with space group R-3m (quoted by Jia et al., arXiv:2003.09859, 2020).", "A measured optical gap includes the effect of vibrations, which usually narrow it, by as much as 1 eV in the widest gaps. The exciton's binding lowers it too, and only some calculations include that. It can lie above a calculated one where the gap is indirect or forbidden, or where it is read from a Tauc plot, which depends on the kind of transition that is assumed."], "ground_state": {"method": "r²SCAN", "program": "dft", "energy_above_hull_meV_per_atom": 11, "magnetic_order": "antiferromagnetic"}, "notes_on_the_results": {"notes": ["A gap has been measured in this crystal, though the bands that are used here have none. So it may really be no metal, and the results hold only for the calculated state.", "The free electrons' plasma energy is 1.42 eV (1.7 across c and 0.4 along c). The plasmon is given for light polarised across c, where the crystal conducts best. That polarisation's ε₁ first rises through zero at 0.53 eV, but with an ε₂ of 11 that is too damped to count as a plasmon. The lowest zero that is sharp, or has little loss, is the plasmon at 14.83 eV.", "Up to 8 eV, the mean ε₂ of the transitions between bands has 5 peaks, of which the lowest in energy and the most prominent are 12 at 0.6 eV, 3.3 at 1.5 eV, 8.3 at 4.1 eV and 8.2 at 6.6 eV. For light polarised across c, the ε₂ of the transitions between bands is already over 1 at 0.3 eV, the lowest energy that is looked at, so no onset is given. But it falls under 1 higher up. Counting only energies below 5 eV, it stays there longest from 1.92 eV, and that stretch ends at 3.62 eV. A clear window, in which it stays under 1 just above the plasmon, is looked for only where the plasmon lies under 5 eV.", "At 633 nm, depending on the polarisation, it reflects 7% across c and 12% along c, a contrast of 5 points.", "Between 0.5 and 5 eV, a small sphere of it in water absorbs with its most prominent peak at 1.07 eV, where its cross-section for each volume is 16 μm² per μm³ and ε is −1.9 + 3.3i for the polarisation that absorbs most. By 5 eV that cross-section has risen further, to 24. The sphere's plasmon needs ε₁ near −3.5 and a small ε₂.", "From 0.3 eV, the lowest energy that is looked at, to 0.48 eV the crystal is hyperbolic: ε₁ is negative for one polarisation and positive for another, and in both larger in size than ε₂. The loss matters least at 0.40 eV, where ε is −15 + 13i across c and 9.9 + 2.2i along c. Its upper end is set by the negative ε₁, and just beyond it ε is −6.8 + 7.3i across c.", "The order of its spins splits polarisations that the structure makes alike, so its contrast between polarisations and any hyperbolic range may owe something to that order, and aren't given as values.", "The remaining notes are on the crystal's structure and ground state.", "Learned potentials relaxed some other structures of this formula and put them higher, and DFT didn't calculate them, so one may still be lower.", "With an open 4f shell on Yb, the crystal may really have a gap: in our tests r²SCAN left none in NaYbS₂, to which HSE06 gave 2.2 eV."]}, "run_times": {"this_property": ["r²SCAN single point with independent-particle optics (8 atoms, 1,024 k-points, 66 empty bands, spin-polarised): 58 min on 16 vCPUs (AMD EPYC)."]}}